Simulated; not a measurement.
{"formula": "FePt9In2", "space_group": "P4/mmm", "property": "Bader charges", "method": {"name": "r²SCAN, with Bader's analysis of the density", "program": "our DFT code", "known_error": "In our tests on over 100 crystals, our DFT code's and VASP's mean charges of an element differed by 0.01 e in the median, and by about 0.3 e at most, in perchlorates, where our DFT code's match a calculation with all the electrons."}, "notes": ["Sites are numbered by element in the order of the structure's list, and are given only where an element's atoms differ by 0.05 e or more.", "A Bader charge is not an oxidation state: in a salt it's usually smaller, and in an alloy it also counts how the atoms share the space.", "Our own script averages the atoms' charges, and gives any maximum of the density on a bond between two like atoms of a non-metal or metalloid to those atoms.", "Electrons between the atoms, as in an electride, count as an atom's unless the density has a maximum there.", "The values leave out spin–orbit coupling.", "The remaining notes are on the crystal's structure and ground state.", "r²SCAN can give a metal moments that are too large, or that the real one lacks, and can choose the wrong order."], "structure": {"cell": {"a": 3.977, "c": 11.901}, "sites": [["Fe", "1a", 0, 0, 0], ["Pt", "1c", 0.5, 0.5, 0], ["Pt", "2e", 0, 0.5, 0.5], ["Pt", "2h", 0.5, 0.5, 0.3289], ["Pt", "4i", 0, 0.5, 0.1563], ["In", "2g", 0, 0, 0.3297]], "relaxed_in": "r²SCAN", "starting_structure": "a calculated one from the Alexandria database"}, "values": {"mean_charges_e": {"Fe": 1.07, "Pt": -0.37, "In": 1.14}, "charges_of_unlike_sites_e": {"Pt1": -0.28, "Pt2": -0.38, "Pt3": -0.42, "Pt4": -0.37}, "mean_basin_volumes_Å3": {"Fe": 9.5, "Pt": 17.0, "In": 12.8}}, "ground_state": {"method": "r²SCAN", "program": "our DFT code", "energy_above_hull_meV_per_atom": 0, "magnetic_order": "ferromagnetic"}, "run_times": {"this_property": ["Our DFT code, r²SCAN single point with Bader charges (12 atoms, 486 k-points, spin-polarised): 32 s on 16 vCPUs (AMD EPYC)."]}}